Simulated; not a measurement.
{"reaction": "HfCl2(NH2)2 → HfCl(NH2)2 + Cl", "what": "Loss of Cl from diamidodichlorohafnium as a radical, in the gas", "ligands": {"NH2": "amido"}, "about": "Each species is calculated as one uncharged molecule in vacuum, in its lowest form found, whatever its form in a real solid, liquid or vapour. Molecules are chosen to fill series, and some have never been made.", "series": ["Loss of Cl from MCl2(NH2)2 as a radical, in the gas", "Loss of Cl from HfCl2Z2 as a radical, in the gas", "Loss of Cl from HfClₙ(NH2)₄₋ₙ as a radical, in the gas"], "method": {"program": "The DFT code, in Gaussian basis sets, with all electrons and scalar relativity (X2C).", "structures": "Shapes, conformers and spins were searched with the learned potential OrbMol-v2. The lowest few of each spin were then relaxed in PBE0-D3(BJ), which also gave the harmonic vibrations. That used x2c-TZVPPall on C and H, and the energies' basis on other atoms.", "energies": "Single points on those structures, each with a search for lower electronic states, in x2c-TZVPPall (quadruple zeta from K on) with added diffuse functions, and with no counterpoise correction. Open shells are unrestricted, and so is a singlet where that lowers it. Each species has the spin that is lowest in ωB97M-V, which is the main method. ωB97M(2) is a double hybrid. Its second-order term can fail badly for a partly filled d shell, above all in the first row.", "CCSD(T)": "On restricted Hartree–Fock orbitals, in x2c-TZVPPall, plus MP2's change on going to x2c-QZVPPall with added diffuse functions. Hf to Hg instead have cc-pwCVTZ-PP and cc-pwCVQZ-PP, with core potentials. The valence is correlated, with any shells just under it, and the rest is frozen. It isn't extrapolated to a complete basis.", "thermal_terms": "An ideal gas at 1 bar, of rigid rotors with PBE0-D3(BJ)'s unscaled harmonic vibrations. The entropy of modes under about 100 cm⁻¹ is damped by Grimme's formula. Only one conformer counts, so entropies and free energies of floppy molecules are rough. All the methods share these terms, and the spin–orbit shift.", "charges_and_bond_orders": "Intrinsic charges and spin populations come from the DFT code's own form of intrinsic atomic orbitals, and bond orders are Wiberg–Mayer indices in similar orbitals.", "spin_orbit_coupling": "Its shift is that of self-consistent two-component PBE0, in a triple-zeta basis with spin–orbit core potentials on heavy atoms. A light degenerate radical has its first-order lowering instead, and a free F, Cl or Br atom has its hydride's shift plus that lowering (an atom's from the DFT code's built-in PBE atom)."}, "check_against_measurements": "This reaction counts as unchecked, as the check had too few cases like it. On 30 measured transition metals' bond enthalpies (nearly all to F, Cl or methyl, and none of them to Zr or Hf), ωB97M-V is off by a mean of 18 kJ/mol (4.8%), and passes the marks that were set beforehand.", "check_of_the_search": "Of 139 random reactions that were searched again, with 2.5 times the effort and other random starts, 0 of 263 species and 2 of 32 saddles came out over 4 kJ/mol lower. The largest fall in a barrier was 41 kJ/mol (13%). The reaction enthalpies moved by a mean of 0.1 kJ/mol (0.04%). That leaves out 1 whose repeat hadn't ended.", "products_less_reactants": {"enthalpy_at_298_K_kJ_per_mol": {"ωB97M-V": 520.7, "PBE0-D3(BJ)": 511.7, "r²SCAN-D4": 515.9, "ωB97M(2)": 517.3, "CCSD(T)": 515.0}, "agreement": "The 5 values agree on its sign. They span 9 kJ/mol, or 2% of ωB97M-V's.", "its_parts_kJ_per_mol": {"ωB97M-V electronic energy": 527.2, "spin–orbit shift": -3.7, "PBE0-D3(BJ) zero-point energy": -5.2, "heating to 298 K": 2.4}, "PBE0-D3(BJ)_entropy_at_298_K_J_per_mol_K": 133, "ωB97M-V_Gibbs_energy_at_1_bar_kJ_per_mol": {"298 K": 481, "500 K": 454, "700 K": 427}, "D3(BJ)_dispersion's_part_of_PBE0's_value_kJ_per_mol": 7.0}, "the_broken_bond_in_PBE0-D3(BJ)": {"ligand": "Cl", "distances_Å": {"Hf–Cl": 2.344}, "bond_order": 0.97, "relaxed_force_constant_N_per_m": 227, "ligand's_intrinsic_charge_e": -0.39, "ligand's_Bader_charge_e": -0.67, "electronic_energy_to_part_the_unrelaxed_fragments_kJ_per_mol": 544, "their_relaxation_afterwards_kJ_per_mol": {"the rest": -27, "the ligand": 0}}, "ceilings_on_the_rate": {"method": "A rough ceiling, as no path was searched: the equilibrium constant, times the rate at which the two products would rejoin if every collision of hard spheres 5 Å across did so, and at most kT/h. A barrier to rejoining, a change of spin or the need to line up makes the real rate lower, perhaps by powers of ten. It's the forward rate alone, in the high-pressure limit, so a small molecule at a reactor's pressure can be far slower, and a surface far faster. The rates aren't checked against measurements, and an error of 10 kJ/mol changes one 8-fold at 300 °C. The methods share their entropies, whose error can be tenfold too, and isn't in the spread.", "200 °C": {"log10_of_the_rate_per_s": {"ωB97M-V": -40.7, "PBE0-D3(BJ)": -39.7, "r²SCAN-D4": -40.2, "ωB97M(2)": -40.3, "CCSD(T)": -40.1}, "spread_across_methods_in_powers_of_ten": 1.0, "in_ωB97M-V": {"set_by": "the products' parting", "ΔH_kJ_per_mol": 521, "log10_of_the_prefactor_of_exp(−ΔH/RT)_per_s": 16.8}}, "300 °C": {"log10_of_the_rate_per_s": {"ωB97M-V": -30.7, "PBE0-D3(BJ)": -29.9, "r²SCAN-D4": -30.2, "ωB97M(2)": -30.4, "CCSD(T)": -30.2}, "spread_across_methods_in_powers_of_ten": 0.8, "in_ωB97M-V": {"set_by": "the products' parting", "ΔH_kJ_per_mol": 521, "log10_of_the_prefactor_of_exp(−ΔH/RT)_per_s": 16.8}}, "400 °C": {"log10_of_the_rate_per_s": {"ωB97M-V": -23.7, "PBE0-D3(BJ)": -23.0, "r²SCAN-D4": -23.3, "ωB97M(2)": -23.4, "CCSD(T)": -23.2}, "spread_across_methods_in_powers_of_ten": 0.7, "in_ωB97M-V": {"set_by": "the products' parting", "ΔH_kJ_per_mol": 520, "log10_of_the_prefactor_of_exp(−ΔH/RT)_per_s": 16.7}}}, "species": [{"species": "HfCl2(NH2)2", "name": "diamidodichlorohafnium", "formula": "H4Cl2HfN2", "spin": "singlet", "starts_relaxed": {"by the learned potential": 32, "by DFT, until clearly higher": 2}, "in_PBE0-D3(BJ)": {"bonds_to_the_centre": [{"ligand": "Cl", "count": 2, "distances_Å": {"Hf–Cl": 2.343}, "bond_order": 0.97, "relaxed_force_constant_N_per_m": 227, "ligand's_intrinsic_charge_e": -0.39}, {"ligand": "NH2", "count": 2, "distances_Å": {"Hf–N": 1.999}, "bond_order": 1.11, "relaxed_force_constant_N_per_m": 353, "ligand's_intrinsic_charge_e": -0.3}], "angles_degrees": {"Cl–Hf–Cl": [113], "Cl–Hf–N": [109, 110], "N–Hf–N": [105]}, "centre's_charge_e": {"intrinsic": 1.37, "Bader": 2.48}, "dipole_moment_D": 3.12, "highest_filled_level_eV": -7.82, "orbital_gap_eV": 6.93, "zero_point_energy_kJ_per_mol": 135.2, "entropy_at_298_K_J_per_mol_K": 402, "strongest_harmonic_infrared_bands_[cm⁻¹,km/mol]": [[471, 236], [501, 102], [642, 127], [1539, 110], [3568, 118]], "atoms_Å": "Hf 0.000 0.000 0.000; Cl -1.546 1.613 -0.706; Cl -0.020 -0.339 2.319; N -0.395 -1.730 -0.920; H 0.219 -2.228 -1.547; H -1.256 -2.250 -0.824; N 1.833 0.507 -0.596; H 2.051 1.098 -1.387; H 2.690 0.288 -0.107"}}, {"species": "HfCl(NH2)2", "name": "diamidochlorohafnium", "formula": "H4ClHfN2", "spin": "doublet", "⟨S²⟩_in_ωB97M-V": 0.752, "starts_relaxed": {"by the learned potential": 32, "by DFT, until clearly higher": 5}, "in_PBE0-D3(BJ)": {"bonds_to_the_centre": [{"ligand": "Cl", "count": 1, "distances_Å": {"Hf–Cl": 2.348}, "bond_order": 0.97, "relaxed_force_constant_N_per_m": 218, "ligand's_intrinsic_charge_e": -0.41}, {"ligand": "NH2", "count": 2, "distances_Å": {"Hf–N": 2.002}, "bond_order": 1.13, "relaxed_force_constant_N_per_m": 340, "ligand's_intrinsic_charge_e": -0.32}], "angles_degrees": {"Cl–Hf–N": [122], "N–Hf–N": [115]}, "centre's_charge_e": {"intrinsic": 1.05, "Bader": 1.94}, "centre's_intrinsic_spin_population": 1.05, "dipole_moment_D": 2.99, "highest_filled_level_eV": -4.74, "orbital_gap_eV": 3.24, "zero_point_energy_kJ_per_mol": 130.0, "entropy_at_298_K_J_per_mol_K": 369, "strongest_harmonic_infrared_bands_[cm⁻¹,km/mol]": [[482, 194], [639, 191], [1543, 106], [3558, 88], [3647, 54]], "atoms_Å": "Hf 0.000 0.000 0.000; Cl -0.412 -2.030 -1.106; N 1.659 1.075 -0.314; H 1.883 1.954 0.134; H 2.417 0.844 -0.942; N -1.281 0.779 1.327; H -1.151 1.648 1.828; H -2.164 0.381 1.617"}}, {"species": "Cl", "name": "chlorine atom", "formula": "Cl", "smiles": "[Cl]", "spin": "doublet", "⟨S²⟩_in_ωB97M-V": 0.752}], "run_times": ["search over shapes, conformers and spins, with the learned potential OrbMol-v2, 2 runs (8 to 9 atoms): 38 to 46 s each on 4 vCPUs (AMD EPYC).", "PBE0-D3(BJ) relaxations and vibrations, in the DFT code, 3 runs (1 to 9 atoms): 5 to 1,437 s each on 4 vCPUs (AMD EPYC, Intel Xeon).", "single points in four functionals, with PBE0's charges and bond orders, in the DFT code, 3 runs (1 to 9 atoms): 7 to 202 s each on 4 vCPUs (AMD EPYC, Intel Xeon).", "PBE0 single points without and with spin–orbit coupling, in the DFT code, 3 runs (2 to 9 atoms): 3 to 61 s each on 4 vCPUs (AMD EPYC).", "CCSD(T) in a triple-zeta basis, and MP2 in a quadruple-zeta one, in the DFT code, 2 runs (8 to 9 atoms): 53 to 120 s each on 16 vCPUs (AMD EPYC).", "CCSD(T) in a triple-zeta basis, and MP2 in a quadruple-zeta one, in the DFT code (1 atoms): 4 s on 4 vCPUs (AMD EPYC).", "PBE0-D3(BJ) single points of the two unrelaxed fragments, in the DFT code (8 atoms): 18 s on 4 vCPUs (AMD EPYC)."]}